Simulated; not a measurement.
{"formula": "GdH2Cl", "space_group": "R-3m", "property": "one free layer's structure and bands, and the energy to peel it off the crystal", "method": {"name": "r²SCAN+rVV10, with HSE06 for the gap that is marked so", "program": "dft", "known_error": "Layers with moments or a Hubbard U are all but untested against measurement, and in our tests of r²SCAN+rVV10 on others its exfoliation energies lay within the wide scatter of measurements for three crystals and 35% under the one measurement for a fourth, the gaps of 11 monolayers were on average a fifth narrower than tunnelling spectra give on a substrate (which itself narrows them), and the ionisation energies of three dichalcogenides were within 0.15 eV of the usual values on a substrate, so that with the narrow gaps their affinities came out 0.4 to 0.6 eV too large, while wide-gap BN's ionisation energy was 1.5 eV too small. Those tests were all without HSE06."}, "notes": ["The gap is called direct or indirect in the zone of the layer's magnetic cell.", "X lies along the layer's a, and Y along its b.", "The layer's values leave out spin–orbit coupling.", "The free layer keeps the order of spins that it has within the crystal, and no other was tried.", "The shortest contact between the crystal's layers is Cl–Cl.", "The layer was relaxed with about 14 Å of vacuum between its images, keeping its symmetry, and wasn't tested for distortions or unstable vibrations. Its cell is converged to about 0.3% by its stress, with any steps made between relaxations in fixed cells.", "The space group and the ground state are the bulk crystal's, as are the sizes of the errors in the later notes, though their warnings about the method hold for the layer too.", "The remaining notes are on the crystal's structure and ground state.", "The gap in r²SCAN+rVV10 is typically 20 to 30% too narrow, by our tests.", "r²SCAN+rVV10 can choose the wrong magnetic order, or give one to a crystal that really has none."], "caution": "Some of these results are doubtful; see the notes after them.", "structure": {"free_layer": {"layer_group_in_its_standard_setting": "p-3m1", "cell": {"a": 3.743, "b": 6.483, "gamma": 90.0}, "columns": ["element", "x", "y", "height_Å", "moment_within_its_sphere_μB"], "atoms": [["Gd", 0.0005, 0.3335, -1.635, 6.82], ["Gd", 0.5005, 0.8335, -1.635, -6.82], ["Gd", 0.0005, 0.6665, 1.635, 6.82], ["Gd", 0.5005, 0.1665, 1.635, -6.82], ["H", 0.0005, 0.0003, -1.401, 0.0], ["H", 0.5005, 0.5003, -1.401, 0.0], ["H", 0.0005, 0.6668, -0.609, 0.0], ["H", 0.5005, 0.1668, -0.609, 0.0], ["H", 0.0005, 0.3332, 0.609, 0.0], ["H", 0.5005, 0.8332, 0.609, 0.0], ["H", 0.0005, 0.9997, 1.401, 0.0], ["H", 0.5005, 0.4997, 1.401, 0.0], ["Cl", 0.0005, 0.6668, -3.413, 0.01], ["Cl", 0.5005, 0.1668, -3.413, -0.01], ["Cl", 0.0005, 0.3332, 3.413, 0.01], ["Cl", 0.5005, 0.8332, 3.413, -0.01]], "relaxed_in": "r²SCAN+rVV10"}, "bulk_crystal": {"cell": {"a": 3.743, "c": 29.326}, "sites": [["Gd", "6c", 0, 0, 0.1109], ["H", "6c", 0, 0, 0.1874], ["H", "6c", 0, 0, 0.4522], ["Cl", "6c", 0, 0, 0.2829]], "relaxed_in": "r²SCAN+rVV10", "starting_structure": "a calculated one, made by putting other elements into a structure from the Materials Project or the Crystallography Open Database and relaxing it with the learned potential PET-OMat"}}, "values": {"exfoliation_energy_meV_per_Å2": 14.2, "exfoliation_energy_meV_per_atom": 21, "layer_band_gap_eV": 1.86, "layer_gap_is_direct": false, "layer_least_direct_gap_eV": 2.13, "layer_valence_top_at": "Γ", "layer_conduction_bottom_at": "X", "layer_band_gap_hse06_eV": 2.55, "layer_ionisation_energy_eV": 5.8, "layer_electron_affinity_eV": 3.94, "layer_magnetic_order": "antiferromagnetic", "layer_thickness_between_outermost_nuclei_Å": 6.83, "layer_strain_when_freed_percent": 0.0, "layer_spacing_in_the_crystal_Å": 9.78, "shortest_contact_between_layers_Å": 3.66}, "ground_state": {"method": "r²SCAN+rVV10", "program": "dft", "energy_above_hull_meV_per_atom": 0, "magnetic_order": "antiferromagnetic"}, "notes_on_the_results": {"notes": ["Where the edges lie is less sure than the gap, since other valleys may come close.", "In HSE06, by the DFT code, at the same positions and without spin–orbit coupling, the layer's gap is 2.55 eV. The crystal's gap in HSE06 is 2.54 eV.", "The cell given is the layer's magnetic one, with 2 times the area of its chemical cell."]}, "run_times": {"this_property": ["r²SCAN+rVV10 single point, 7 runs (16 atoms, spin-polarised): from 9 s to 18 s (both of those: 72 k-points) on 4 vCPUs, summing to 96 s.", "r²SCAN+rVV10 relaxation in a fixed cell (16 atoms, 24 k-points, spin-polarised, cell with vacuum, 3 steps): 3 s on one H100 GPU.", "r²SCAN+rVV10 relaxation in a fixed cell, 2 runs (16 atoms, 24 k-points, spin-polarised, cell with vacuum, 4 steps): 20 to 21 s each on 4 vCPUs (Intel Xeon 6975P-C).", "r²SCAN+rVV10 relaxation in a fixed cell (16 atoms, 72 k-points, spin-polarised, 2 steps): 12 s on 16 vCPUs (Intel Xeon).", "r²SCAN+rVV10 single point with band energies (16 atoms, 24 k-points, bands at 53 k-points, spin-polarised, cell with vacuum): 22 s on 16 vCPUs (Intel Xeon).", "r²SCAN+rVV10 single point with band energies (16 atoms, 24 k-points, bands at 20 k-points, spin-polarised, cell with vacuum): 27 s on 4 vCPUs (Intel Xeon 6975P-C).", "HSE06 single point with band energies, 2 runs (16 atoms, spin-polarised): 22 s (18 k-points, bands at 1 k-point, cell with vacuum) and 58 s (32 k-points, bands at 2 k-points) on 16 vCPUs.", "Together these used 41 vCPU-minutes and 3 s of an H100."]}}